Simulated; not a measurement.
{"formula": "CuBS2", "space_group": "P2_1", "property": "surface energy and band edges", "of": {"face": "(1 0 0)", "termination": "S, with Cu at 0.18 Å beneath it as cut"}, "method": {"name": "r²SCAN on a slab, with HSE06 for the band edges that are marked so", "program": "dft", "known_error": "In our tests on ten faces, ionisation energies were on average 0.4 eV off in HSE06 and 0.8 in r²SCAN, and up to 1.1 and 1.7 too low (MgO), and seven faces' affinities 0.3 and 0.4 eV off on average, and up to 0.9 and 1.2; the surface energy is untested."}, "notes": ["The cut breaks 6.2 Cu–S (2.31 Å) bonds per nm², for the two new faces together.", "The slab is bare and stoichiometric. A learned potential (PET-OMat) chose its cut and starting positions, from which r²SCAN relaxed it, with its middle held. A reconstruction may have been missed.", "The remaining notes are on the crystal's structure and ground state.", "r²SCAN puts Cu's and Ag's filled d levels too high, so such a compound's gap is typically 0.6 to 1.1 eV too narrow, and can close."], "caution": "The crystal's structure or ground state is in some doubt; see the notes after the results.", "structure": {"cell": {"a": 3.927, "b": 4.74, "c": 6.786, "beta": 91.99}, "sites": [["Cu", "2a", 0.2232, 0, 0.1465], ["B", "2a", 0.0788, 0.1446, 0.63], ["S", "2a", 0.1968, 0.3287, 0.3977], ["S", "2a", 0.2686, 0.2554, 0.8613]], "relaxed_in": "r²SCAN", "starting_structure": "a calculated one from the Alexandria database", "slab": {"atoms": 40, "thickness_A": 19.6, "surface_cell": {"a": 4.74, "b": 6.79, "gamma": 90.0}}}, "values": {"surface_energy_J_per_m2": 0.19, "ionisation_energy_eV": 5.5, "electron_affinity_eV": 4.3, "ionisation_energy_hse06_eV": 6.09, "electron_affinity_hse06_eV": 4.11, "gap_at_face_eV": 1.2, "tensile_surface_stress_averaged_over_directions_N_per_m": 0.2, "outer_atoms_move_out_from_slab_middle_A": {"S": 0.16}}, "ground_state": {"method": "r²SCAN", "program": "dft", "energy_above_hull_meV_per_atom": 68, "magnetic_order": "none"}, "notes_on_the_results": {"notes": ["The remaining notes are on the crystal's structure and ground state.", "The crystal lies 68 meV per atom above another structure of this formula, one from the Materials Project in space group I-42d."]}, "run_times": {"this_property": ["The learned potential PET-OMat, first guess at the structure, which DFT may not use (8 atoms): 9 s on 4 vCPUs (AMD EPYC).", "The learned potential PET-OMat, screening and relaxations of candidate slabs, 3 runs (at most 128 atoms): from 28 s (1 face) to 3.8 min (12 faces) on 16 vCPUs (AMD EPYC), summing to 5.5 min.", "r²SCAN relaxation in a fixed cell, 8 runs (cell with vacuum): from 14 s (24 atoms, 12 k-points, 6 steps) to 33 s (40 atoms, 12 k-points, 5 steps) on 16 vCPUs, summing to 2.8 min.", "r²SCAN single point, 12 runs: from 13 s (8 atoms, 120 k-points) to 68 s (24 atoms, 30 k-points, cell with vacuum) on 4 vCPUs (Intel Xeon), summing to 5.5 min.", "r²SCAN single point, 3 runs (40 atoms, 15 k-points, cell with vacuum): 13 to 25 s each on 16 vCPUs, summing to 51 s.", "r²SCAN single point with band energies, 4 runs (cell with vacuum): from 39 s (24 atoms, 30 k-points, bands at 33 k-points) to 98 s (40 atoms, 15 k-points, bands at 22 k-points) on 16 vCPUs (Intel Xeon), summing to 4.2 min.", "r²SCAN single point with band energies, 2 runs (8 atoms, bands at 1 k-point): 9 s (75 k-points) and 23 s (120 k-points) on 4 vCPUs (Intel Xeon).", "HSE06 single point with band energies (8 atoms, 120 k-points, bands at 3 k-points): 32 s on 16 vCPUs (Intel Xeon).", "HSE06 single point, 4 runs (cell with vacuum): from 21 s to 49 s (both of those: 24 atoms, 6 k-points) on 16 vCPUs, summing to 2.6 min.", "Together these used 4.8 vCPU-hours.", "These runs were for 4 cuts of its faces together."]}}